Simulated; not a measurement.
{"formula": "Pd2PtAg6", "space_group": "C2/m", "property": "electric field gradients and quadrupole couplings", "method": {"name": "r²SCAN", "program": "our DFT code", "known_error": "These runs use's own PAW data, which differ from the ground state's."}, "notes": ["The gradients are for atoms at rest. Vzz is the tensor's principal value of largest size. A coupling is the size of eQVzz/h, for the isotope's tabulated quadrupole moment Q (Stone, IAEA, INDC(NDS)-0833, 2021). A site's number counts its element's sites in the structure's order.", "Spin–orbit coupling is left out, which can move the gradients at and beside Pt. In our tests it moved some heavy elements' by next to nothing, and Bi's in Bi₂Se₃ by over half.", "We haven't compared a gradient at Pt with measurement, so the known error doesn't cover it."], "caution": "Some of these results are doubtful; see the notes after them.", "structure": {"cell": {"a": 8.983, "b": 4.061, "c": 8.527, "beta": 108.31}, "sites": [["Pd", "4i", 0.3344, 0, 0.4454], ["Pt", "2a", 0, 0, 0], ["Ag", "4i", 0.0033, 0, 0.3363], ["Ag", "4i", 0.3317, 0, 0.7751], ["Ag", "4i", 0.3342, 0, 0.1115]], "relaxed_in": "r²SCAN", "starting_structure": "a calculated one from the Alexandria database"}, "values": {"sites": {"Pd": {"Vzz_1e21_V_per_m2": 0.79, "asymmetry": 0.72, "isotope": "105Pd", "quadrupole_coupling_size_MHz": 12.7, "highest_NQR_line_MHz": 3.51}, "Pt": {"Vzz_1e21_V_per_m2": 1.77, "asymmetry": 0.03, "Vzz_axis": "at 48° to its shortest bond (to Ag)"}, "Ag1": {"Vzz_1e21_V_per_m2": -1.44, "asymmetry": 0.0}, "Ag2": {"Vzz_1e21_V_per_m2": 3.75, "asymmetry": 0.12}, "Ag3": {"Vzz_1e21_V_per_m2": -2.4, "asymmetry": 0.37}}}, "ground_state": {"method": "r²SCAN", "program": "our DFT code", "energy_above_hull_meV_per_atom": 26, "magnetic_order": "none"}, "notes_on_the_results": {"notes": ["By Löwdin's projections in our DFT code, Pt's d orbitals hold 9.37 electrons, and dxy + dx²−y² − (dxz + dyz)/2 − dz² is 0.00, with z along the axis of Vzz. These counts move charge from anions to cations, so they compare only between sites with like neighbours, and to about 0.03 electron. A positive imbalance makes Vzz more positive, but uneven p orbitals, which aren't counted, often outweigh it.", "The gradient at Pd and Pt is what is left of large parts that cancel. In our repeats of gradients over 0.3 × 10²¹ V/m² that passed our other checks, our DFT code's and VASP's sizes differed by over a quarter at 3 of 36 sites of Pd.", "At Pd, Ag1, Ag2 and Ag3, a coarser mesh of k-points may change the gradient by up to a quarter, or by 0.04 × 10²¹ V/m² where it is small."]}, "run_times": {"this_property": ["Our DFT code, r²SCAN single point with electric field gradients (9 atoms, 2,800 k-points): 77 s on 16 vCPUs (Intel Xeon).", "Our DFT code, r²SCAN single point with electric field gradients on a coarser k-mesh as a check (9 atoms, 1,512 k-points): 25 s on 16 vCPUs (Intel Xeon).", "Our DFT code, r²SCAN single point (9 atoms, 576 k-points): 18 s on 16 vCPUs (AMD EPYC).", "Together these used 32 vCPU-minutes."]}}